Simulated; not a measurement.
{"title": "The residual resistivity of Ni3Si (L12) with Si on sites of Ni, 5.8 for each 100 of all its sites, which is 8% of its Ni sites", "composition, at.%": {"Si": 30.8, "Ni": 69.2}, "the perfect crystal": "Ni3Si (L12), Pm-3m (221)", "series": ["The residual resistivity of Ni3Si (L12) with Si on sites of Ni", "The residual resistivity of Ni3Si (L12) with defects, about 6 for each 100 of all the crystal's sites", "The residual resistivity of silicides with Si on sites of the other element, about 6 for each 100 of all the crystal's sites"], "method": "The Kubo–Greenwood formula, summed by our own script on the levels and velocities of plane-wave PAW DFT in VASP 6.6.1, in r²SCAN, PBEsol and LDA, all on structures that PBEsol relaxed at 400 eV on 2×2×2 k-points. Each method has one self-consistent run on each cell, on 8 other inequivalent k-points, at 400 eV, with a Gaussian smearing of 0.1 eV and the PBE PAW datasets Si and Ni. These cells have no spin, since PBEsol, begun with parallel moments, had kept none over 0.15 μB by the end of its relaxation, though its iterations can lose weak ones. A periodic cell conducts perfectly by itself, so each one's conductivity, as a mean over directions, was summed with an added scattering rate η of 0.1 to 0.5 eV (a Lorentzian's half width), and fitted to 1/(ρ + aη) + cη. The result is the cells' mean ρ, and the extrapolation is our own. The atoms are at rest, so it leaves out phonons, as well as grain boundaries, surfaces, spin–orbit coupling and localisation beyond the cell.", "structures found by": "Three supercells of different shapes each had 52 Si and 156 Ni sites. In each, 12 random Ni atoms were replaced by Si. Each cell was shaken and relaxed on the learned potential PET-MAD, and PBEsol then relaxed its atoms and its cell. The disorder is frozen in, and wasn't annealed. We didn't calculate whether the crystal would hold so much, or would hold it in this form, so a real film may instead have other defects, clusters or a second phase.", "our tests": "We compared about 680 of our results with about 3 defects for each 100 sites, in PBEsol, with the dilute limit by another method and program, which they needn't match exactly. In hosts with ample carriers, about 530 defects with no spin gave a median of 0.99 times that limit, with four fifths between 0.78 and 1.22 times, and all between 0.3 and 2.5. Another 70 weak scatterers, whose limit is under 5 µΩ·cm, gave 0.8 to 2.3 times, and 34 that were run with spin 0.2 to 1.9. In semimetals and other hosts with few carriers, 46 gave 0.1 to 3.3 times. That leaves out the cases that we call unresolved and ten whose guests lay in another place, and no larger amount was compared. The functionals share these errors, so their spread is no bound on them.", "lab check": "This method narrowly passed its lab check on crystals. r²SCAN (or PBEsol, for three with moments) was off by a factor of 1.32 on average, where our limit for passing is 1.35, against the measured residual resistivities of 21 crystals with 2 to 26% of vacancies or solutes. It gave 0.6 to 1.3 times the measured value, but 3.5 times for one nitride whose perfect crystal is unstable. It put in the right order all ten pairs that differ only in amount, and whose measured values differ by over 20%. None had interstitials or exchanged atoms, and none was of NiAl, TiN, Ru, Mo, Rh or Ir.", "doubts": ["Some of these results are doubtful; see the notes after them."], "results": {"r²SCAN": {"the residual resistivity, in µΩ·cm": 89.4, "the same from each cell alone, µΩ·cm": [78.8, 94.6, 94.9], "the same from η of 0.2 to 0.6 eV, µΩ·cm": 94.0, "the same for the perfect crystal, which should give zero, µΩ·cm": 34.9, "states at the Fermi level, per eV and atom": 0.6, "the perfect crystal's states there": 0.51}, "PBEsol": {"the residual resistivity, in µΩ·cm": 90.7, "the same from each cell alone, µΩ·cm": [79.7, 96.1, 96.2], "the same from η of 0.2 to 0.6 eV, µΩ·cm": 95.5, "the same for the perfect crystal, which should give zero, µΩ·cm": 45.7, "states at the Fermi level, per eV and atom": 0.62, "the perfect crystal's states there": 0.49}, "LDA": {"the residual resistivity, in µΩ·cm": 89.0, "the same from each cell alone, µΩ·cm": [78.2, 94.3, 94.6], "the same from η of 0.2 to 0.6 eV, µΩ·cm": 93.7, "the same for the perfect crystal, which should give zero, µΩ·cm": 47.8, "states at the Fermi level, per eV and atom": 0.61, "the perfect crystal's states there": 0.48}}, "the methods' range, as % of their mean": 2, "the resistivity over the number of defects for each 100 of all the sites, µΩ·cm": {"r²SCAN": 15, "PBEsol": 16, "LDA": 15}, "each element's rough share of the states at the Fermi level within the atoms' spheres, in r²SCAN, %": {"Si": 6, "Ni": 94}, "the relaxed cells, in PBEsol": {"density, g/cm³": 7.79, "the perfect crystal's density, g/cm³": 8.19, "swelling over the perfect crystal with as many sites, % by volume (unsure by 0.5 points or more)": 1.5, "the largest principal strain of any cell against the perfect crystal, at equal volumes, % (unsure by up to 2 points)": 0.7, "rms move of the atoms from their sites, Å": 0.12, "shortest and typical distance from an atom of the first element to the nearest of the second, Å": {"Si–Si": [2.46, 2.61], "Si–Ni": [2.26, 2.34], "Ni–Ni": [2.38, 2.43]}}, "the first cell": {"vectors, Å": [[0.005, -10.468, -6.927], [-0.002, -7.011, 10.439], [-13.843, 0.004, 0.005]], "atoms, Å": [["Si", -10.35, -13.98, 0.03], ["Si", -10.53, -14.08, 3.52], ["Si", -8.71, -12.22, 3.5], ["Si", -10.53, -10.38, -3.45], ["Si", -10.36, -10.49, 0.03], ["Si", -10.48, -10.34, 3.5], ["Si", -10.31, -10.36, 6.96], ["Si", -10.27, -7.06, -3.57], ["Si", -10.26, -6.98, 0.11], ["Si", -10.24, -6.95, 3.37], ["Si", -10.27, -6.98, 7.1], ["Si", -10.42, -3.5, 0.0], ["Si", -10.46, -3.63, 3.52], ["Si", -8.66, -12.22, -3.46], ["Si", -10.43, -0.04, 0.05], ["Si", -6.91, -13.83, 0.22], ["Si", -6.92, -14.21, 3.53], ["Si", -5.12, -12.29, 3.64], ["Si", -6.79, -10.39, -3.48], ["Si", -7.05, -10.47, -0.12], ["Si", -5.2, -10.35, 1.71], ["Si", -6.96, -10.29, 3.6], ["Si", -7.03, -10.63, 6.96], ["Si", -5.2, -8.78, 7.0], ["Si", -6.93, -6.98, -3.49], ["Si", -6.91, -6.99, -0.03], ["Si", -6.88, -7.11, 3.41], ["Si", -6.91, -5.2, 5.26], ["Si", -7.02, -6.99, 7.12], ["Si", -6.9, -3.49, -0.01], ["Si", -6.78, -3.48, 3.35], ["Si", -6.9, -0.04, 0.01], ["Si", -3.52, -13.92, 0.06], ["Si", -3.32, -14.1, 3.53], ["Si", -3.43, -10.38, -3.36], ["Si", -3.36, -10.47, -0.07], ["Si", -3.34, -10.39, 3.6], ["Si", -3.35, -10.62, 6.97], ["Si", -3.42, -6.99, -3.48], ["Si", -3.49, -7.0, 0.0], ["Si", -3.51, -6.99, 3.52], ["Si", -3.38, -6.88, 6.98], ["Si", -3.44, -3.6, -0.16], ["Si", -3.46, -1.77, 1.71], ["Si", -3.5, -3.62, 3.59], ["Si", -3.42, -6.93, 10.31], ["Si", -13.83, -13.96, 0.03], ["Si", -13.83, -13.85, 3.39], ["Si", -0.01, -10.62, -3.35], ["Si", -13.83, -10.48, 0.04], ["Si", -13.82, -10.44, 3.5], ["Si", -0.06, -10.46, 6.83], ["Si", -13.82, -8.77, 8.71], ["Si", -0.11, -6.97, -3.43], ["Si", -12.1, -12.18, 6.84], ["Si", -12.1, -7.11, -1.64], ["Si", -0.1, -7.0, 0.13], ["Si", -0.11, -6.98, 3.38], ["Si", -12.09, -6.96, 5.21], ["Si", -0.1, -6.86, 6.95], ["Si", -13.84, -3.62, 0.11], ["Si", -0.03, -3.52, 3.5], ["Si", -0.03, -0.07, 0.05], ["Si", -13.83, -8.72, -5.17], ["Ni", -10.37, -12.23, 1.86], ["Ni", -8.63, -12.24, 0.04], ["Ni", -8.63, -13.95, 1.89], ["Ni", -10.39, -12.22, 5.2], ["Ni", -8.67, -13.98, 5.11], ["Ni", -10.39, -8.67, -1.73], ["Ni", -8.64, -8.7, -3.48], ["Ni", -8.71, -10.49, -1.83], ["Ni", -10.36, -8.73, 1.75], ["Ni", -8.66, -8.76, -0.01], ["Ni", -8.67, -10.5, 1.83], ["Ni", -10.38, -8.55, 5.24], ["Ni", -8.64, -8.67, 3.5], ["Ni", -8.71, -10.47, 5.17], ["Ni", -10.44, -8.75, 8.76], ["Ni", -8.68, -8.73, 7.0], ["Ni", -8.72, -3.51, -1.74], ["Ni", -10.5, -5.37, -1.9], ["Ni", -8.65, -12.27, 6.93], ["Ni", -8.63, -6.97, -1.72], ["Ni", -10.35, -5.22, 1.77], ["Ni", -8.71, -5.19, -0.02], ["Ni", -8.57, -6.97, 1.71], ["Ni", -10.32, -5.36, 5.22], ["Ni", -8.5, -5.27, 3.5], ["Ni", -8.45, -6.97, 5.26], ["Ni", -10.39, -15.73, 1.8], ["Ni", -8.59, -5.17, 6.98], ["Ni", -8.66, -7.03, 8.78], ["Ni", -10.41, -1.75, 1.81], ["Ni", -8.66, -1.78, 0.04], ["Ni", -8.64, -3.47, 1.85], ["Ni", -10.35, -12.27, -1.8], ["Ni", -8.56, -3.5, 5.16], ["Ni", -10.43, -8.77, -5.2], ["Ni", -8.69, -15.82, 3.55], ["Ni", -8.66, -10.52, -5.08], ["Ni", -6.84, -12.11, 2.06], ["Ni", -5.28, -12.11, 0.08], ["Ni", -5.16, -13.94, 1.89], ["Ni", -6.94, -12.25, 5.03], ["Ni", -5.2, -14.03, 5.19], ["Ni", -6.93, -8.73, -1.76], ["Ni", -5.16, -8.7, -3.47], ["Ni", -5.17, -10.48, -1.74], ["Ni", -6.92, -8.82, 1.72], ["Ni", -5.2, -8.77, -0.02], ["Ni", -6.88, -8.81, 5.4], ["Ni", -5.15, -8.77, 3.52], ["Ni", -5.15, -10.53, 5.26], ["Ni", -6.92, -8.79, 8.7], ["Ni", -5.19, -3.5, -1.84], ["Ni", -6.93, -5.22, -1.73], ["Ni", -5.22, -12.3, 6.94], ["Ni", -5.2, -6.99, -1.74], ["Ni", -6.9, -5.21, 1.65], ["Ni", -5.17, -5.25, -0.03], ["Ni", -5.22, -7.02, 1.74], ["Ni", -5.3, -5.29, 3.5], ["Ni", -5.3, -6.99, 5.33], ["Ni", -6.92, -15.74, 1.83], ["Ni", -5.3, -5.17, 6.98], ["Ni", -5.18, -7.02, 8.6], ["Ni", -6.87, -1.73, 1.76], ["Ni", -5.05, -1.74, -0.05], ["Ni", -5.07, -3.49, 1.69], ["Ni", -6.93, -12.16, -1.85], ["Ni", -5.04, -12.24, -3.47], ["Ni", -5.31, -13.94, -1.68], ["Ni", -6.91, -8.78, -5.19], ["Ni", -5.15, -15.81, 3.51], ["Ni", -5.05, -10.5, -5.2], ["Ni", -3.56, -12.05, 1.89], ["Ni", -1.76, -12.23, 0.07], ["Ni", -1.79, -13.94, 1.78], ["Ni", -3.43, -12.3, 5.2], ["Ni", -1.7, -12.22, 3.49], ["Ni", -1.6, -14.0, 5.22], ["Ni", -3.44, -8.71, -1.73], ["Ni", -1.6, -8.79, -3.47], ["Ni", -1.7, -10.5, -1.72], ["Ni", -3.48, -8.8, 1.74], ["Ni", -1.74, -8.74, 0.03], ["Ni", -1.69, -10.47, 1.77], ["Ni", -3.5, -8.72, 5.42], ["Ni", -1.77, -8.7, 3.5], ["Ni", -1.73, -10.46, 5.23], ["Ni", -3.43, -8.78, 8.51], ["Ni", -1.57, -8.71, 6.97], ["Ni", -1.54, -3.5, -1.72], ["Ni", -3.45, -5.25, -1.77], ["Ni", -1.71, -5.24, -3.46], ["Ni", -1.76, -6.99, -1.71], ["Ni", -3.5, -5.31, 1.76], ["Ni", -1.71, -5.25, 0.0], ["Ni", -1.79, -6.99, 1.75], ["Ni", -3.54, -5.24, 5.25], ["Ni", -1.76, -5.23, 3.49], ["Ni", -1.8, -6.97, 5.22], ["Ni", -3.46, -15.71, 1.75], ["Ni", -1.76, -5.19, 6.95], ["Ni", -1.65, -7.01, 8.73], ["Ni", -1.8, -1.77, -0.01], ["Ni", -1.88, -3.51, 1.73], ["Ni", -3.49, -12.26, -1.63], ["Ni", -1.87, -12.24, -3.45], ["Ni", -1.74, -13.97, -1.7], ["Ni", -3.4, -8.69, -5.18], ["Ni", -1.58, -15.75, 3.52], ["Ni", -1.77, -10.52, -5.2], ["Ni", -13.82, -12.22, 1.72], ["Ni", -12.04, -12.22, 0.02], ["Ni", -12.07, -13.97, 1.73], ["Ni", -13.82, -12.16, 5.26], ["Ni", -12.14, -12.2, 3.51], ["Ni", -12.18, -13.96, 5.31], ["Ni", 0.0, -8.69, -1.63], ["Ni", -12.23, -8.67, -3.43], ["Ni", -12.1, -10.48, -1.69], ["Ni", -13.83, -8.74, 1.78], ["Ni", -12.08, -8.71, 0.05], ["Ni", -12.1, -10.48, 1.77], ["Ni", -13.82, -8.61, 5.16], ["Ni", -12.09, -8.61, 3.49], ["Ni", -12.06, -10.4, 5.29], ["Ni", -12.19, -8.59, 6.97], ["Ni", -12.19, -3.49, -1.86], ["Ni", -13.71, -5.39, -1.79], ["Ni", -0.01, -5.23, 1.78], ["Ni", -12.07, -5.28, -0.01], ["Ni", -12.1, -6.97, 1.72], ["Ni", 0.0, -5.3, 5.21], ["Ni", -12.11, -5.35, 3.51], ["Ni", -13.84, -15.64, 1.7], ["Ni", -12.07, -5.37, 6.95], ["Ni", -12.21, -7.01, 8.79], ["Ni", -0.07, -1.84, 1.78], ["Ni", -12.22, -1.81, 0.01], ["Ni", -12.1, -3.52, 1.76], ["Ni", -0.01, -12.27, -1.66], ["Ni", -12.15, -12.26, -3.42], ["Ni", -12.09, -3.55, 5.26], ["Ni", -12.26, -15.72, 3.54], ["Ni", -12.23, -10.5, -5.17]]}, "notes_on_the_results": {"doubts": ["The perfect crystal should give zero, but gives 35 µΩ·cm in r²SCAN, 46 µΩ·cm in PBEsol and 48 µΩ·cm in LDA, as the fit can take low transitions between a crystal's own bands for scattering. So the method may not resolve this value, which could be much too high.", "The perfect crystal has few or slow carriers, which so few k-points sample poorly, so with few or weak defects the value may be off severalfold."]}, "run_times": ["relaxations with the learned potential PET-MAD, and not DFT, 4 runs (208 atoms): 33 to 38 s each on 4 vCPUs (Intel Xeon).", "PBEsol test for moments, in VASP, 4 runs (208 atoms): 1,701 to 2,931 s each on 32 vCPUs (AMD EPYC).", "PBEsol relaxation, in VASP, 4 runs (208 atoms): 561 to 2,548 s each on 32 vCPUs (AMD EPYC, Intel Xeon).", "r²SCAN single point with optical matrix elements, in VASP, 6 runs (208 atoms): 2,356 to 3,797 s each on 32 vCPUs (AMD EPYC, Intel Xeon).", "PBEsol single point with optical matrix elements, in VASP, 6 runs (208 atoms): 1,622 to 3,239 s each on 32 vCPUs (AMD EPYC, Intel Xeon).", "LDA single point with optical matrix elements, in VASP, 6 runs (208 atoms): 2,012 to 4,697 s each on 32 vCPUs (AMD EPYC)."]}